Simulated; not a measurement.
{"formula": "Rb2VF4", "space_group": "I4/mmm", "property": "relaxed structure and formation energy", "method": {"name": "r²SCAN+U (U = 1 eV on V)", "program": "dft", "known_error": "On oxides and halides with a U in our tests, it missed measured formation enthalpies by 0.03 eV per atom and volumes by 1% on average. Its competing phases and elements may have used any of our builds. Put on one zero, their energies agreed within 0.13 meV per atom in nine of ten, but about one magnetic run in fifty ended in another state."}, "notes": ["A learned potential took the relaxation's first steps, and DFT finished it. No distortion of lower symmetry was looked for, except any that an order of spins or orbitals brings, so the crystal may be unstable against one.", "The hull is built from a list of measured and predicted phases of these elements, in the same method. Most of those were relaxed by a learned potential and then loosely by DFT, which in a few left the potential's cell as it was.", "The energies of the metals with a U, and of O₂, F₂ and Cl₂, each have a shift that is fitted to measured formation enthalpies.", "In our tests on fluorides of Cr and Co, the method favoured the metal's higher valence by about 0.2 eV per metal atom, which bears on the energy above the hull.", "A label such as F1 counts that element's sites, in the structure's order.", "The formation energy is relative to bcc Rb, V's fitted energy and F₂'s fitted energy.", "Its gap is called direct or indirect in the zone of the magnetic cell, which is twice as large as the crystal's primitive cell and folds its bands.", "In our tests on five chlorides and bromides, the gap in r²SCAN with a U was up to 1.5 eV too narrow. We have tested no fluoride, whose gap may be several eV too narrow.", "r²SCAN+U can choose the wrong magnetic order, or give one to a crystal that really has none."], "structure": {"cell": {"a": 4.176, "c": 13.836}, "sites": [["Rb", "4e", 0, 0, 0.3533], ["V", "2a", 0, 0, 0], ["F", "4c", 0, 0.5, 0], ["F", "4e", 0, 0, 0.1509]], "relaxed_in": "r²SCAN+U (U = 1 eV on V)", "before_relaxation": {"source": "a calculated one from the Alexandria database", "space_group": "I4/mmm", "cell": {"a": 4.259, "c": 14.056}, "sites": [["Rb", "4e", 0, 0, 0.3527], ["V", "2a", 0, 0, 0], ["F", "4c", 0, 0.5, 0], ["F", "4e", 0, 0, 0.1517]]}}, "values": {"formation_energy_eV_per_atom": -3.034, "energy_above_hull_meV_per_atom": 0, "band_gap_eV": 2.43, "gap_is_direct": false, "least_direct_gap_eV": 2.47, "density_g_per_cm3": 4.1, "volume_Å3_per_atom": 17.23, "magnetic_order": "antiferromagnetic", "kind_of_order_is_decided_in_this_method": true, "net_moment_μB_per_formula_unit": 0.0, "dimensions_of_bonding": 3, "is_polar": false, "nearest_neighbours_Å": {"V–F": 2.09, "Rb–F": 2.8}, "neighbours": {"Rb": "9 F (1 at 2.80, 4 at 2.91 and 4 at 2.95 Å)", "V": "6 F at 2.09 Å [VF₆ octahedron]", "F1": "2 V at 2.09 Å (180° apart) and 4 Rb at 2.91 Å", "F2": "1 V at 2.09 Å and 5 Rb (1 at 2.80 and 4 at 2.95 Å)"}, "shortest_distances_of_other_pairs_Å": {"Rb–V": 3.58}, "lowest_mixture_of_other_formulas": [{"formula": "Rb3V2F7", "space_group": "I4/mmm", "share_of_atoms": 0.857, "formation_energy_eV_per_atom": -3.051, "structure_is_from": "Alexandria"}, {"formula": "RbF", "space_group": "Fm-3m", "share_of_atoms": 0.143, "formation_energy_eV_per_atom": -2.881, "structure_is_from": "the Materials Project"}], "energy_above_that_mixture_meV_per_atom": -7}, "notes_on_the_results": {"notes": ["Through its 6 F, V shares corners with 4 V (V–F–V 180°). That count leaves out Rb.", "Learned potentials relaxed some other structures of this formula and put them higher, and DFT didn't calculate them. The nearest are in space groups Pbam and P4_122, and are estimated to lie about 85 and 100 meV per atom higher.", "The relaxed crystal is itself among the listed phases, one built by analogy with a form of Rb₂MnF₄.", "Occupations of the d shells' natural orbitals, out of 1 for each spin, with U = 1 eV on V: V, majority 1.00 × 2, 0.99, 0.12, 0.11 and minority 0.10, 0.09, 0.04 × 3."]}, "run_times": {"relaxation_and_ground_state": ["The learned potential PET-OMat, first guess at the structure, which DFT may not use (7 atoms): 7 s on 4 vCPUs (AMD EPYC).", "r²SCAN+U single point, 8 runs (spin-polarised): from 4 s (7 atoms, 75 k-points, light settings) to 9 s (7 atoms, 400 k-points) on 4 vCPUs, summing to 45 s.", "r²SCAN+U single point (14 atoms, 200 k-points, spin-polarised): 9 s on 16 vCPUs (AMD EPYC).", "r²SCAN+U relaxation (7 atoms, 72 k-points, spin-polarised, 5 steps): 12 s on 4 vCPUs (Intel Xeon).", "r²SCAN+U single point (7 atoms, 75 k-points, light settings): 3 s on 4 vCPUs (AMD EPYC).", "r²SCAN+U single point with band energies, 2 runs (14 atoms, 200 k-points, spin-polarised): 7 s (bands at 15 k-points) and 13 s (bands at 63 k-points) on 16 vCPUs.", "Together these used 12 vCPU-minutes."]}}